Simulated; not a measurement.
{"formula": "BiInBr6", "space_group": "C2", "property": "refractive index and optical absorption", "method": {"name": "r²SCAN with spin–orbit coupling, by independent particles, with the shift that would give HSE06's gap without the coupling, and without excitons, local fields or phonons", "program": "dft", "known_error": "In our tests it missed 15 measured gaps of compounds of Tl, Pb or Bi by 0.4 eV on average, mostly too low, and eight refractive indices were 4% too high."}, "notes": ["Each transition is smeared by 0.1 eV, which limits how well an onset is placed.", "Local fields would lower the index and the absorption most for light polarised perpendicular to its layers. In our tests on four layered semiconductors, that index less the one within the layers was 0.2 to 0.6 too high, so a large birefringence may be half the real one, and a small one many times too small or of the wrong sign.", "The remaining notes are on the crystal's structure and ground state.", "Without spin–orbit coupling, the gap in r²SCAN+rVV10 of a compound of Pb, Bi or Po can be far wider than the real one, as it is in PbTe and Bi₂Te₃.", "With spin–orbit coupling a gap in r²SCAN+rVV10 is usually too narrow, so it needn't be nearer the real one than the gap without."], "caution": "The crystal's structure or ground state is in some doubt; see the notes after the results.", "values": {"refractive_index_at_long_wavelengths": 2.18, "electronic_permittivity": 4.75, "refractive_index_at_589_nm": 2.32, "refractive_index_at_589_nm_by_polarisation": {"nearly perpendicular to the ab plane": 2.27, "at 3° from a": 2.34, "along b": 2.35}, "birefringence_at_long_wavelengths": 0.061, "birefringence_at_589_nm": 0.077, "abbe_number": 9.6, "onset_of_direct_absorption_at_1_per_μm_eV": 3.27, "onset_above_band_gap_eV": 0.28, "onset_of_direct_absorption_at_10_per_μm_eV": 3.29, "direct_absorption_at_589_nm_per_μm": 0, "efficiency_of_an_ideal_solar_cell_0.5_μm_thick_by_direct_absorption_percent": 2.2}, "structure": {"cell": {"a": 6.952, "b": 12.061, "c": 6.727, "beta": 109.81}, "sites": [["Bi", "2a", 0, 0, 0], ["In", "2a", 0, 0.3324, 0], ["Br", "4c", 0.2338, 0.332, 0.7533], ["Br", "4c", 0.2371, 0.176, 0.2549], ["Br", "4c", 0.2389, 0.4893, 0.2514]], "relaxed_in": "r²SCAN+rVV10", "starting_structure": "a calculated one from the Open Quantum Materials Database"}, "ground_state": {"method": "r²SCAN+rVV10", "program": "dft", "energy_above_hull_meV_per_atom": 4, "magnetic_order": "none"}, "notes_on_the_results": {"notes": ["Every transition is moved up by 0.56 eV, which without the coupling would make the least direct gap 3.81 eV, as in HSE06. The coupling narrows r²SCAN's least direct gap by 0.54 eV, to 2.71 eV, which the shift makes 3.27 eV. It narrows r²SCAN's band gap by 0.52 eV, and the same change turns the 3.51 eV in HSE06 into 2.99 eV.", "Up to 10 eV, the mean ε₂, smoothed by 0.1 eV, has 5 peaks, of which the lowest in energy and the most prominent are 4.2 at 3.5 eV, 4.2 at 4.5 eV, 6.5 at 6.2 eV and 4.1 at 8.6 eV.", "Sunlight (AM1.5G) offers 1.9 mA/cm² above the band gap of 2.99 eV, of which a film 500 nm thick on a mirror, with no reflection at its front, absorbs 0.9 by direct transitions. With only the radiative loss of a perfect absorber with that gap, a film's efficiency would be 2.2%.", "Without the coupling, by the same functional and shift, absorption would reach 1 per μm at 3.81 eV, which is 0.30 eV above its band gap of 3.51 eV; the index at 589 nm would be 2.23; the Abbe number would be 15.3; a film's efficiency would be 0.2%.", "The remaining notes are on the crystal's structure and ground state.", "Learned potentials relaxed some other structures of this formula and put them higher, and DFT didn't calculate them, so one may still be lower."]}, "run_times": {"this_property": ["r²SCAN single point, 2 runs (8 atoms): 17 s (36 k-points) and 28 s (135 k-points) on 4 vCPUs (Intel Xeon).", "r²SCAN single point with band energies, 3 runs (8 atoms, 36 k-points): from 19 s (bands at 51 k-points) to 28 s (bands at 53 k-points) on 4 vCPUs (Intel Xeon), summing to 70 s.", "HSE06 single point with band energies (8 atoms, 36 k-points, bands at 7 k-points): 14 s on 16 vCPUs (AMD EPYC).", "r²SCAN+SOC single point with band energies (8 atoms, 36 k-points, with a search for the band edges over many further k-points): 16 s on 16 vCPUs (AMD EPYC).", "r²SCAN+SOC single point with independent-particle optics (8 atoms, 4×4×4 k-mesh, 12×12×12 k-mesh for the optics, 164 bands): 7.4 min on 16 vCPUs (Intel Xeon).", "r²SCAN single point with independent-particle optics (8 atoms, 4×4×4 k-mesh, 12×12×12 k-mesh for the optics, 82 bands): 57 s on 16 vCPUs (AMD EPYC).", "r²SCAN single point with independent-particle optics (8 atoms, 80 k-points, 82 bands, k·p interpolation between the k-points): 44 s on 4 vCPUs (Intel Xeon).", "Together these used 2.5 vCPU-hours."]}}